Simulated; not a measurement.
{"formula": "LaAl3Si2", "space_group": "P6/mmm", "property": "orbital make-up of the electronic states", "method": {"name": "r²SCAN, with Löwdin's projections of the states", "program": "our DFT code", "known_error": "In our tests on 61 crystals, our DFT code and VASP agreed within 0.05 eV on a centre and 1 point on a share nine times in ten, but another choice of orbitals often changes a share by 10 to 60% of itself, and typically moves a centre by 0.1 eV, or by 0.3 for an early metal's d and 0.7 for a metal's p."}, "notes": ["Our DFT code projects the states on free atoms' orbitals, made orthogonal by Löwdin's method, and our own script averages over energy, so counts and shares are approximate.", "A shell's centre is the mean energy of the middle 80% of its filled states, over all its element's atoms, and its marks are the means around their 10% and 90% points. Its count includes its share of the bonds, so a formally empty shell has one too.", "Energies are from the Fermi level, and states are counted down to −12 eV, or −17 for La 5d, Al 3p and Si 3p. A shell may have gaps between its marks, so its centre is a mean and needn't be a level. Weight in a distant band can pull a mark far out, and the centre too.", "Densities of states are of both spins, and are converged to about 5%, except beside narrow peaks and in dips. Those at the Fermi level are averaged over about 0.1 eV, so beside a steep edge they take in its tail.", "The rest of the states lies in shells that aren't named, such as most elements' outer s, or in no orbital, as between the atoms. Most metals' empty p shells aren't projected on, so their neighbours' counts and shares take in part of that weight.", "The d shell of La is wide enough to take in part of the neighbours' states, so its weight in the filled states and at the Fermi level can be too high.", "The f shell of La is empty in the free atom, so its count is mixed in from other states, and its weight in the filled states and at the Fermi level depends much on the projection."], "values": {"filled_shells": {"La 5d": {"electrons_per_atom": 2.3, "centre_eV": -2.55, "lower_mark_eV": -7.3, "upper_mark_eV": -0.4}, "La 4f": {"electrons_per_atom": 0.2, "centre_eV": -1.31, "lower_mark_eV": -4.7, "upper_mark_eV": -0.1}, "Al 3p": {"electrons_per_atom": 2.0, "centre_eV": -4.61, "lower_mark_eV": -9.9, "upper_mark_eV": -1.1}, "Si 3p": {"electrons_per_atom": 2.9, "centre_eV": -3.73, "lower_mark_eV": -7.6, "upper_mark_eV": -0.7}}, "states_at_the_fermi_level_per_eV_per_atom": 0.47, "mean_states_per_eV_per_atom_in_ranges_from_the_fermi_level": {"−1.5 to 0 eV": 0.41, "−0.3 to 0 eV": 0.41, "0 to 0.3 eV": 0.47, "0 to 1.5 eV": 0.49}, "shares_at_the_fermi_level_percent": {"Si 3p": 36, "La 5d": 20, "Al 3p": 18, "La 4f": 6, "the rest": 20}, "states_at_the_fermi_level_per_eV_per_atom_of_its_element": {"La 5d": 0.57, "La 4f": 0.18, "Al 3p": 0.17, "Si 3p": 0.51}}, "structure": {"cell": {"a": 5.697, "c": 4.02}, "sites": [["La", "1a", 0, 0, 0], ["Al", "3g", 0.5, 0, 0.5], ["Si", "2c", "1/3", "2/3", 0]], "relaxed_in": "r²SCAN", "starting_structure": "a calculated one from the Alexandria database"}, "ground_state": {"method": "r²SCAN", "program": "our DFT code", "energy_above_hull_meV_per_atom": 122, "magnetic_order": "none"}, "notes_on_the_results": {"notes": ["Within 1.5 eV of the Fermi level the density of states, per eV and atom and averaged over about 0.1 eV, is highest (0.79) at the upper end of that range. Within 1.5 eV of the Fermi level it is lowest (0.34) at −0.90 eV."]}, "run_times": {"this_property": ["Our DFT code, r²SCAN single point with density of states (6 atoms, 441 k-points, 2,704-point k-mesh for the density of states): 8 s on 4 vCPUs (AMD EPYC)."]}}